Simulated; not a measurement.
{"formula": "Sr2Ag6Zn3", "space_group": "R-3c", "property": "orbital make-up of the electronic states", "method": {"name": "r²SCAN, with Löwdin's projections of the states", "program": "our DFT code", "known_error": "In our tests on 61 crystals, our DFT code and VASP agreed within 0.05 eV on a centre and 1 point on a share nine times in ten, but another choice of orbitals often changes a share by 10 to 60% of itself, and typically moves a centre by 0.1 eV, or by 0.3 for an early metal's d and 0.7 for a metal's p."}, "notes": ["Our DFT code projects the states on free atoms' orbitals, made orthogonal by Löwdin's method, and our own script averages over energy, so counts and shares are approximate.", "A shell's centre is the mean energy of the middle 80% of its filled states, over all its element's atoms, and its marks are the means around their 10% and 90% points. Its count includes its share of the bonds, so a formally empty shell has one too.", "In our tests against measurement (in arXiv:1505.05245 and arXiv:2007.11150), r²SCAN put the d states of Zn and Cd 1.6 to 3.2 eV too high.", "Energies are from the Fermi level, and states are counted down to −12 eV, or −17 for Zn 3d. A shell may have gaps between its marks, so its centre is a mean and needn't be a level. Weight in a distant band can pull a mark far out, and the centre too.", "Densities of states are of both spins, and are converged to about 5%, except beside narrow peaks and in dips. Those at the Fermi level are averaged over about 0.1 eV, so beside a steep edge they take in its tail.", "The empty d shell of Sr is projected on for the shares, and not for the counts.", "The d shell of Sr is wide enough to take in part of the neighbours' states, so its weight at the Fermi level can be too high."], "caution": "Some of these results are doubtful; see the notes after them.", "values": {"filled_shells": {"Ag 4d": {"electrons_per_atom": 9.9, "centre_eV": -5.08, "lower_mark_eV": -5.9, "upper_mark_eV": -4.2}, "Zn 3d": {"electrons_per_atom": 10.0, "centre_eV": -7.59, "lower_mark_eV": -7.9, "upper_mark_eV": -6.9}}, "states_at_the_fermi_level_per_eV_per_atom": 0.41, "mean_states_per_eV_per_atom_in_ranges_from_the_fermi_level": {"−1.5 to 0 eV": 0.3, "−0.3 to 0 eV": 0.35, "0 to 0.3 eV": 0.41, "0 to 1.5 eV": 0.43}, "shares_at_the_fermi_level_percent": {"Sr 4d": 28, "Ag 4d": 5, "the rest": 67}, "states_at_the_fermi_level_per_eV_per_atom_of_its_element": {"Sr 4d": 0.62, "Ag 4d": 0.037, "Zn 3d": 0.007}}, "structure": {"cell": {"a": 8.505, "c": 21.976}, "sites": [["Sr", "12c", 0, 0, 0.0929], ["Ag", "36f", 0.0142, 0.3691, 0.3489], ["Zn", "18e", 0.1833, 0, 0.25]], "relaxed_in": "r²SCAN", "starting_structure": "a guess, made by putting other elements into another crystal's structure, and relaxing or resizing it with learned potentials"}, "ground_state": {"method": "r²SCAN", "program": "our DFT code", "energy_above_hull_meV_per_atom": 0, "magnetic_order": "none"}, "notes_on_the_results": {"notes": ["Within 1.5 eV of the Fermi level the density of states, per eV and atom and averaged over about 0.1 eV, is highest (0.49) at +1.25 eV. Within 1.5 eV of the Fermi level it is lowest (0.24) at −1.10 eV.", "The rest of the states lies in shells that aren't named, such as most elements' outer s, or in no orbital, as between the atoms. At the Fermi level it is so large that the named shells are a poor description. Most metals' empty p shells aren't projected on, so their neighbours' counts and shares take in part of that weight."]}, "run_times": {"this_property": ["Our DFT code, r²SCAN single point with density of states, 2 runs (22 atoms, 5×5×5 k-mesh, 10×10×10 k-mesh for the density of states): 41 to 62 s each on 16 vCPUs (AMD EPYC).", "Of these, the runs added for the analysis of the shells (methods run: r²SCAN) used 17 vCPU-minutes.", "Of these, the runs added for the analysis of the Fermi level (methods run: r²SCAN) used 11 vCPU-minutes.", "A calculation may also rest on runs that weren't added for it."]}}